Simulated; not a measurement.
{"formula": "SrLaIrO6", "space_group": "P-31c", "property": "lattice thermal conductivity", "of": {"temperature_K": 300}, "method": {"name": "harmonic phonons by finite displacements in r²SCAN", "program": "Our DFT code for the forces and phonopy 4.13 for the interpolation, with our own scripts for the force constants and sums", "known_error": "In our tests of r²SCAN, 11 of 136 crystals with a measured structure had an imaginary mode, and in 7 crystals whose lowest mode was at 20i to 73i cm⁻¹, VASP's lay within 9 cm⁻¹ of it."}, "notes": ["The electrons are smeared by 0.15 eV, which weakens any anomaly that comes from the Fermi surface.", "The k-points can move a metal's low modes far: in our tests a denser mesh raised one by half in one metal, and made a large imaginary one real in another.", "The spectrum is that of this magnetic state, and weak moments that the real metal lacks could hide an instability.", "The values leave out spin–orbit coupling.", "The remaining notes are on the crystal's structure and ground state.", "Without a U, r²SCAN can turn an insulating oxide or halide with moments into a metal.", "The magnetic orders were compared without spin–orbit coupling, which is strong on Ir, and can change which is lowest.", "r²SCAN can give a metal moments that are too large, or that the real one lacks, and can choose the wrong order."], "caution": "Some of these results are doubtful; see the notes after them.", "values": {"conductivity_W_per_m_K": null}, "structure": {"cell": {"a": 5.804, "c": 9.587}, "sites": [["Sr", "2b", 0, 0, 0], ["La", "2c", "1/3", "2/3", 0.25], ["Ir", "2d", "2/3", "1/3", 0.25], ["O", "12i", 0.0625, 0.3958, 0.6387]], "relaxed_in": "r²SCAN", "starting_structure": "a calculated one from the Alexandria database"}, "ground_state": {"method": "r²SCAN", "program": "our DFT code", "energy_above_hull_meV_per_atom": 125, "magnetic_order": "ferromagnetic"}, "notes_on_the_results": {"notes": ["No conductivity was calculated, since the Boltzmann equation needs every phonon to be real.", "The imaginary modes weren't calculated again with more k-points, although too few can make one where the bands are steep.", "There are imaginary modes at 3 of the 4 wavevectors that were calculated. The lowest calculated mode is 52i cm⁻¹ at Γ. It has 37% of its kinetic energy on O, 34% on La and 20% on Ir. O moves furthest. So in r²SCAN the crystal would distort at 0 K, but that functional can invent such a mode in a magnetic metal. In our test it gave a stable ferromagnet (hcp Co) a mode of about 250i cm⁻¹ in two codes, where PBEsol has a real one at 266 cm⁻¹."]}, "run_times": {"this_property": ["Our DFT code, r²SCAN single point, 48 runs (spin-polarised): from 11 s (18 atoms, 192 k-points) to 4.9 min (36 atoms, 96 k-points) on 16 vCPUs, summing to 74 min.", "phonopy, phonon spectrum and thermal properties from given force constants (18 atoms): 2 s on 4 vCPUs (AMD EPYC).", "phonopy, phonon density of states from given force constants (18 atoms): 2 s on 4 vCPUs (AMD EPYC).", "Together these used 20 vCPU-hours."]}}